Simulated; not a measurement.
{"film": "amorphous InGaZnO₄ of low density (5.24 g/cm³)", "defect": "one H in an oxygen vacancy", "method": "Plane-wave PAW DFT in VASP 6.6.1, with the potentials In_d, Ga_d_GW, Zn, O and H, at 450 eV, in a periodic amorphous cell of about 72 metal atoms, made self-consistent at the one k-point (¼, ¼, ¼). Each run begins with a rough one in PBEsol, which in a charged cell gives a BRMIX warning, as it starts from neutral atoms. Every run is a single point at a structure that r²SCAN relaxed in our DFT code, in a cell that a learned potential had quenched. A defect's structure is a minimum from a search about one site. It needn't be the lowest there, nor its charge the stable one. The cell has one defect for about 100 O, and a uniform background cancels any charge. Its O are matched to the perfect film's by the least movement, which also names any vacant site, and a distance from the defect is from the nearest of that site and its H. r²SCAN and LAK are meta-GGAs, and HSE06 is a screened hybrid. A shift is a core electron's binding energy, as XPS sees it, less its element's mean in the perfect cell. An initial-state shift has no hole, and is that of the depth of r²SCAN's 1s level, for the metals too. A shift with the hole comes from the cost in total energy of taking an electron from one atom's O 1s, In 3d, Ga 2p or Zn 2p shell and out of the cell, while the valence electrons relax, without spin, and the atoms and the other core electrons are held. That cost less the 1s level's depth is set against its mean over eight O, or two atoms of that metal, drawn at random from the perfect cell, and the difference is added to the initial-state shift. A defect's cell is aligned with the perfect one on the levels of the half of the atoms that lie furthest from the defect. The atoms described are any hydroxyl's O, the nearest metal to any H on metal and, where electrons are trapped, the nearby metal or pair of metals whose spheres gain most s electrons in r²SCAN. Beside an H, those must also match the metals that hold the electrons in our DFT code. If that leaves no O or no metal, the most changed one is added, which is that within 4 Å whose 1s level the defect moves most, up or down. In, Ga and Zn count as bonded to O within 2.65, 2.35 and 2.5 Å, and to H within 2.45, 2.2 and 2.25, and H to O within 1.3.", "film's_making": "The film is modelled by 8 cubic, periodic and stoichiometric cells of 168 atoms, with no surface and no hydrogen of their own. A learned potential cooled each from a melt, at 10 K/ps from 1,900 to 700 K, in a swollen box that it then released, which left it less dense, with wider voids. r²SCAN relaxed the cells to zero pressure, though a cube keeps a shear stress of about 1 GPa, and aged them: it put a vacancy (neutral, and +2) or a proton at each O, or a hydride beside each metal atom, relaxed, undid that and relaxed again, and kept any form that was over 0.04 eV lower with no O–O or metal–metal bond. A wider search can still find lower ones. A sputtered or ALD film isn't made so, and its structure may differ.", "known_errors": "An initial-state shift can have the wrong sign beside a defect: in our first 450 or so defects, r²SCAN's hole added 0.4 to 1.0 eV at a hydroxyl, and took 0.3 to 1.0 eV from a metal with trapped electrons, 0.2 ± 0.1 from a hydride's metal and 0.1 ± 0.2 from an O beside a vacancy. Beside a charged defect that was alone, with no free carriers, the shifts would be roughly 0.2 eV higher for each positive charge and lower for each negative one, which can be 100% of them, and that isn't added. The few drawn atoms leave the zero of the shifts with a hole unsure by about 0.04 eV, or 8% of a shift of 0.5 eV. In five defects' cells, a cutoff of 600 eV or four k-points moved r²SCAN's shifts by at most 0.01 eV, or 2% of their mean size. Between gases, such shifts were within about 5% of those of PySCF with all electrons, though each metal had only two or three gases. No larger cell was tried, and no second code has repeated a film.", "lab_check": "Against hydroxyls' measured O 1s shifts in eight crystalline hydroxides and oxyhydroxides, r²SCAN's were 14% (0.16 eV) off on average, mostly too small, which passes our bar of 25%. LAK's and HSE06's were 12% off. In amorphous InGaZnO₄, ZnGa₂O₄ and ZnAl₂O₄, seven separations of O 1s from a metal's line, less the same in that metal's own oxide, were 92% (0.23 eV) off in r²SCAN, which misses that bar, though the sources themselves scatter by 0.1 to 0.3 eV. The shifts of metal–metal bonds in GaSe and InSe had the right sign and were 33% too small, but are too few for a test. No shift at a vacancy or a hydride was checked.", "series": "XPS shifts: single H atoms in oxygen vacancies in amorphous InGaZnO₄ of low density (5.24 g/cm³)", "cell": {"name": "cell 8, site 78", "atoms_with_no_defect": "In24 Ga24 Zn24 O96", "side_Å": 13.34, "film's_density_g/cm³": 5.24}, "charge": "+1", "hydrogen_is": "H on metal", "metals_about_the_vacant_site_in_the_perfect_film": "GaZn2", "atoms_within_4_Å_of_the_defect_or_described_below,_by_their_numbers_in_this_cell,_xyz_in_Å": "the vacant site: -0.09 0.66 -0.23; H 167: 0.00 0.00 0.00; Ga 43: 1.24 0.32 1.03; O 153: -0.17 2.29 -0.69; Zn 64: -1.04 -1.22 -0.68; Zn 66: -1.93 1.68 -0.29; O 165: 1.17 -1.29 1.92; O 146: -2.63 -0.02 -1.19; O 132: 1.20 1.90 1.97; O 95: 2.89 0.25 0.15; O 117: -0.67 -1.32 -2.57; Zn 65: 0.44 3.40 0.82; Ga 36: 0.33 2.71 -2.39; O 133: -1.72 -2.37 0.71; O 83: -2.81 1.40 1.41; Zn 56: 1.77 -2.72 0.68; O 125: 1.88 -2.53 -1.27; In 6: -0.54 -2.19 2.64; Zn 60: 1.25 -1.61 -2.94; O 155: 0.05 1.54 -3.74; In 19: 3.24 1.01 -1.82; O 114: -2.75 2.91 -1.56; O 77: 2.19 2.78 -2.29; Zn 69: -2.28 -0.37 -3.11", "about_this_form": ["The film doesn't go back once this defect is undone, so its changes include a lasting rearrangement."], "atoms": [{"line": "O 1s of atom 146", "is": "the most changed O within 4 Å", "neighbours_(and_how_many_O_each_metal_has)": "Ga at 1.81 Å (4 O), Zn at 1.99 Å (4 O), Zn at 2.05 Å (4 O), Zn at 2.06 Å (3 O)", "from_the_defect_Å": 2.8, "in_the_perfect_film": "Ga at 1.79 Å (4 O), Zn at 1.95 Å (4 O), Zn at 2.08 Å (4 O), Zn at 2.09 Å (4 O)", "moved_from_there_Å": 0.14, "initial-state_shift_in_r²SCAN_eV": 0.81, "of_which_the_change_from_the_perfect_film_eV": 0.48, "shift_with_the_hole_eV": {"r²SCAN": 0.94, "LAK": 0.92, "HSE06": 0.95}}, {"line": "Ga 2p of atom 43", "is": "the nearest metal to an H on metal", "neighbours": "O at 1.83, 1.84 and 1.87 Å; H at 1.65 Å; nearest metal Zn at 3.10 Å", "from_the_defect_Å": 1.65, "in_the_perfect_film": "O at 1.83, 1.83, 1.84 and 1.88 Å; nearest metal Zn at 3.10 Å", "moved_from_there_Å": 0.17, "initial-state_shift_in_r²SCAN_eV": 0.57, "of_which_the_change_from_the_perfect_film_eV": 0.66, "shift_with_the_hole_eV": {"r²SCAN": 0.38, "LAK": 0.39, "HSE06": 0.42}}], "other_atoms_within_4_Å": {"columns": "the atom (and its neighbours), its distance from the defect in Å, its initial-state shift in r²SCAN, and the change in that from the perfect film, in eV", "rows": ["O 153 (GaZn2, was Ga2Zn2) 1.70 -0.19 0.18", "Zn 64 (3 O and 1 H, was 4 O) 1.74 0.92 0.82", "Zn 66 (4 O) 2.11 0.04 0.13", "O 165 (InGaZn) 2.59 0.09 0.07", "O 132 (Ga2Zn) 2.83 0.50 0.17", "O 95 (InGa2) 2.91 0.65 0.31", "O 117 (InZn3) 2.96 -0.01 0.07", "Zn 65 (4 O) 2.98 -0.13 -0.39", "Ga 36 (4 O) 3.01 0.02 0.23", "O 133 (InGaZn2) 3.01 0.47 0.20", "O 83 (InGaZn) 3.26 0.00 0.46", "Zn 56 (4 O) 3.31 0.10 0.20", "O 125 (In2Zn2) 3.40 -0.26 0.19", "In 6 (6 O) 3.47 0.18 0.08", "Zn 60 (4 O) 3.58 -0.08 0.07", "O 155 (Ga2Zn) 3.62 -0.11 -0.30", "In 19 (5 O) 3.71 0.27 0.38", "O 114 (InGaZn) 3.74 0.26 0.35", "O 77 (InGaZn) 3.74 0.18 0.42", "Zn 69 (4 O) 3.77 0.35 0.22"]}, "initial-state_shifts_in_r²SCAN_of_the_cell's_95_O": {"mean_change_from_the_perfect_film_of_the_12_within_4_Å_eV": 0.22, "greatest_eV": {"here": 0.83, "at_the_same_sites_in_the_perfect_film": 0.76}, "number_over_+0.8_eV": {"here": 2, "at_the_same_sites_in_the_perfect_film": 0}}, "rough_addition_to_the_shifts_beside_the_defect_if_it_were_alone,_with_no_background_or_free_carriers,_as_a_point_charge_in_the_film's_calculated_static_permittivity_eV": 0.25, "mean_seconds_for_one_hole_on_16_vCPUs,_with_the_last_two_starting_from_r²SCAN's_orbitals": {"the start in PBEsol": 230, "r²SCAN": 358, "LAK": 442, "HSE06": 2156}, "run_times": ["r²SCAN ground state, with core levels and field gradients, in VASP, 2 runs (168 atoms): 517 to 573 s each on 16 vCPUs (AMD EPYC).", "single points with a core hole in r²SCAN, then LAK, then HSE06, in VASP, 2 runs (168 atoms): 3,142 to 3,229 s each on 16 vCPUs (AMD EPYC, Intel Xeon).", "LAK ground state, with core levels and field gradients, in VASP (168 atoms): 616 s on 16 vCPUs (Intel Xeon).", "HSE06 ground state, with core levels and field gradients, in VASP (168 atoms): 3,403 s on 16 vCPUs (AMD EPYC)."]}